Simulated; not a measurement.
{"film": "amorphous InGaZnO₄ (cooled at 3 K/ps)", "defect": "one added H", "method": "Plane-wave PAW DFT in VASP 6.6.1, with the potentials In_d, Ga_d_GW, Zn, O and H, at 450 eV, in a periodic amorphous cell of about 72 metal atoms, made self-consistent at the one k-point (¼, ¼, ¼). Each run begins with a rough one in PBEsol, which in a charged cell gives a BRMIX warning, as it starts from neutral atoms. Every run is a single point at a structure that r²SCAN relaxed in our DFT code, in a cell that a learned potential had quenched. A defect's structure is a minimum from a search about one site. It needn't be the lowest there, nor its charge the stable one. The cell has one defect for about 100 O, and a uniform background cancels any charge. Its O are matched to the perfect film's by the least movement, which also names any vacant site, and a distance from the defect is from the nearest of that site and its H. r²SCAN and LAK are meta-GGAs, and HSE06 is a screened hybrid. A quadrupole coupling, as NMR sees it, is C_Q = eQV_zz/h, where V_zz is the largest principal value in size of the electric field gradient at the nucleus, with the atoms at rest and no spin. η is that tensor's asymmetry, from 0 to 1, and near 1 the sign of C_Q means little. Q is 2.85783 for ²H, −25.58 for ¹⁷O, 772 for ¹¹⁵In, 107 for ⁷¹Ga and 122 for ⁶⁷Zn, in mb (Pyykkö, Mol. Phys. 116, 1328, 2018), the last good to 8%. The cores are frozen, so their polarisation is left out. The atoms described are any H, any hydroxyl's O, the nearest metal to any H on metal and, where electrons are trapped, the nearby metal or pair of metals whose spheres gain most s electrons in r²SCAN. Beside an H, those must also match the metals that hold the electrons in our DFT code. If that leaves no O or no metal, the most changed one is added, which is that within 4 Å whose 1s level the defect moves most, up or down. In, Ga and Zn count as bonded to O within 2.65, 2.35 and 2.5 Å, and to H within 2.45, 2.2 and 2.25, and H to O within 1.3.", "film's_making": "The film is modelled by 8 cubic, periodic and stoichiometric cells of 168 atoms, with no surface and no hydrogen of their own. A learned potential cooled each from a melt, at 3 K/ps from 1,900 to 700 K, at no pressure. r²SCAN relaxed the cells to zero pressure, though a cube keeps a shear stress of about 1 GPa, and aged them: it put a vacancy (neutral, and +2) or a proton at each O, or a hydride beside each metal atom, relaxed, undid that and relaxed again, and kept any form that was over 0.04 eV lower with no O–O or metal–metal bond. A wider search can still find lower ones. A sputtered or ALD film isn't made so, and its structure may differ.", "known_errors": "Against PySCF's r²SCAN with all electrons in 11 small molecules, the gradients at In, Ga and Zn were on average 10 to 12% too small with the usual potentials, and 2 to 4% with semicore ones, which free the next s and p shells. With either they were about 4% too small at O, and 3% too large at H. In four cells of amorphous InGaZnO₄, semicore potentials raised In's by 10%, Ga's by 9% and Zn's by 4%. No value here is corrected for that. In five defects' cells with the usual potentials, a cutoff of 600 eV or four k-points moved an element's in r²SCAN by under 1% on average. No larger cell was tried, and no second code has repeated a film.", "lab_check": "Against seven measured couplings of Zn, Ga and O in crystalline oxides and hydroxides, r²SCAN's median miss was 20%, which misses our bar of 15%, LAK's 20% and HSE06's 18%. r²SCAN's were 20 to 26% too small at three Ga, 43% at the one Zn, and up to 17% too large at three O. With semicore potentials, which we tried afterwards, its median miss was 18%. We found none at In or H, or in a film.", "series": "Quadrupole couplings: added H atoms in amorphous InGaZnO₄ (cooled at 3 K/ps)", "cell": {"name": "cell 1, site 120", "atoms_with_no_defect": "In24 Ga24 Zn24 O96", "side_Å": 12.86, "film's_density_g/cm³": 5.88}, "charge": "+1", "hydrogen_is": "a hydroxyl", "atoms_within_4_Å_of_the_defect_or_described_below,_by_their_numbers_in_this_cell,_xyz_in_Å": "H 168: 0.00 0.00 0.00; O 88: 0.75 0.18 0.59; O 115: -0.27 -1.87 -1.01; Zn 50: -1.90 -1.49 -0.09; Zn 59: 1.53 2.00 -0.20; In 13: 1.42 -2.20 0.26; O 106: -2.66 0.36 0.25; In 22: 0.28 1.26 2.46; O 166: -0.20 2.77 -0.94; O 108: 0.59 0.29 -3.10; O 107: 2.72 -1.29 -1.14; Ga 40: 2.28 0.00 -2.43; O 98: -0.86 -0.30 3.21; O 72: -1.59 2.24 1.90; In 17: -2.15 2.65 -0.14; O 151: 2.07 2.16 1.81; Zn 66: -0.08 2.14 -2.78; O 120: 2.76 1.62 -1.69; In 19: -2.74 0.33 2.42; O 147: 0.64 -3.09 2.00; O 127: -2.10 -2.98 1.15; In 10: -0.58 -2.33 -3.01", "nuclei": [{"nucleus": "²H of atom 168", "is": "a hydroxyl's H", "neighbours_(and_how_many_O_each_metal_has)": "nearest O at 0.970 and 2.15 Å; its O has Zn at 2.13 Å (5 O), In at 2.21 Å (5 O), In at 2.49 Å (6 O)", "C_Q_MHz": {"r²SCAN": 0.291, "LAK": 0.291, "HSE06": 0.293}, "η": {"r²SCAN": 0.02, "LAK": 0.02, "HSE06": 0.02}}, {"nucleus": "¹⁷O of atom 88", "is": "a hydroxyl's O", "neighbours_(and_how_many_O_each_metal_has)": "Zn at 2.13 Å (5 O), In at 2.21 Å (5 O), In at 2.49 Å (6 O); H at 0.970 Å", "from_the_defect_Å": 0.97, "in_the_perfect_film": "Zn at 1.97 Å (4 O), In at 2.08 Å (5 O), In at 2.17 Å (6 O)", "moved_from_there_Å": 0.18, "in_the_perfect_film_in_r²SCAN": {"C_Q_MHz": 4.29, "η": 0.6}, "C_Q_MHz": {"r²SCAN": -5.82, "LAK": -6.12, "HSE06": -5.86}, "η": {"r²SCAN": 0.21, "LAK": 0.17, "HSE06": 0.23}}, {"nucleus": "¹¹⁵In of atom 13", "is": "the most changed metal within 4 Å", "neighbours": "O at 2.10, 2.12, 2.14, 2.16, 2.20 and 2.49 Å; nearest metal Ga at 3.34 Å", "from_the_defect_Å": 2.63, "in_the_perfect_film": "O at 2.13, 2.13, 2.14, 2.17, 2.19 and 2.40 Å; nearest metal Zn at 3.22 Å", "moved_from_there_Å": 0.23, "in_the_perfect_film_in_r²SCAN": {"C_Q_MHz": 155, "η": 0.52}, "C_Q_MHz": {"r²SCAN": 259, "LAK": 257, "HSE06": 272}, "η": {"r²SCAN": 0.41, "LAK": 0.41, "HSE06": 0.41}}], "other_atoms_within_4_Å": {"columns": "the atom (and its neighbours), its distance from the defect in Å, C_Q in MHz in the perfect film in r²SCAN, the same here in r²SCAN, LAK and HSE06, and η here in r²SCAN", "rows": ["O 115 (In2Zn) 2.15 6.14 6.00 5.59 6.24 0.35", "Zn 50 (4 O) 2.42 25.4 22.5 22.9 22.8 0.39", "Zn 59 (5 O, was 4 O) 2.53 -15.6 -5.0 -5.2 -5.3 0.96", "O 106 (In3Zn) 2.70 -1.88 -2.02 -1.98 -1.99 0.09", "In 22 (5 O) 2.78 405 318 310 331 0.45", "O 166 (InGaZn2) 2.93 -1.14 -1.52 -1.31 -1.74 0.30", "O 108 (InGaZn) 3.17 -3.87 -3.83 -3.57 -4.06 0.81", "O 107 (In3Ga) 3.22 2.09 2.18 1.99 2.33 0.64", "Ga 40 (4 O) 3.33 25.0 22.0 22.0 22.7 0.31", "O 98 (In2Ga) 3.33 5.45 5.54 5.17 5.78 0.35", "O 72 (In3Ga) 3.34 2.82 2.91 2.75 3.02 0.66", "In 17 (5 O) 3.42 -201 -189 -186 -199 0.41", "O 151 (InGaZn2) 3.50 2.39 2.68 2.54 2.76 0.15", "Zn 66 (4 O) 3.51 -17.4 -18.0 -18.3 -18.8 0.45", "O 120 (InGaZn2) 3.62 3.23 3.05 2.93 3.14 0.83", "In 19 (5 O) 3.67 191 217 214 228 0.45", "O 147 (InGa2) 3.73 6.10 6.05 5.67 6.25 0.08", "O 127 (InGa2Zn) 3.82 -2.69 -2.85 -2.70 -2.96 0.36", "In 10 (5 O) 3.86 -318 -304 -301 -326 0.73"]}, "run_times": ["r²SCAN ground state, with core levels and field gradients, in VASP, 2 runs (168 to 169 atoms): 471 to 548 s each on 16 vCPUs (Intel Xeon).", "LAK ground state, with core levels and field gradients, in VASP (169 atoms): 903 s on 16 vCPUs (AMD EPYC).", "HSE06 ground state, with core levels and field gradients, in VASP (169 atoms): 3,818 s on 16 vCPUs (AMD EPYC)."]}